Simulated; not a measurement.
{"formula": "C10H13IO5S", "space_group": "P-1", "property": "orbital make-up of the electronic states", "method": {"name": "r²SCAN+rVV10, with Löwdin's projections of the states", "program": "our DFT code", "known_error": "In our tests on 61 crystals, our DFT code and VASP agreed within 0.05 eV on a centre and 1 point on a share nine times in ten, but another choice of orbitals often changes a share by 10 to 60% of itself, and typically moves a centre by 0.1 eV, or by 0.3 for an early metal's d and 0.7 for a metal's p."}, "notes": ["Our DFT code projects the states on free atoms' orbitals, made orthogonal by Löwdin's method, and our own script averages over energy, so counts and shares are approximate.", "A shell's centre is the mean energy of the middle 80% of its filled states, over all its element's atoms, and its marks are the means around their 10% and 90% points. Its count includes its share of the bonds, so a formally empty shell has one too.", "What a shell has below the lowest energy that is counted, as in the 2s bands of N, O and F, is left out, so its count can be short.", "Energies are from the valence-band top, and states are counted down to −12 eV. A shell may have gaps between its marks, so its centre is a mean and needn't be a level. Weight in a distant band can pull a mark far out, and the centre too.", "The shares of the highest filled and the lowest empty state are means over any states that are degenerate with them. Those within 0.3 eV can differ, since a flatter band nearby can outweigh that state.", "The rest of the states lies in shells that aren't named, such as most elements' outer s, or in no orbital, as between the atoms.", "These states are calculated without spin–orbit coupling, which would split I 5p.", "The remaining notes are on the crystal's structure and ground state.", "In a crystal of molecules, the gap in r²SCAN+rVV10 was typically 35 to 45% narrower than by G₀W₀ in our tests."], "values": {"filled_shells": {"C 2p": {"electrons_per_atom": 2.9, "centre_eV": -5.09, "lower_mark_eV": -9.2, "upper_mark_eV": -1.5}, "H 1s": {"electrons_per_atom": 0.6, "centre_eV": -5.53, "lower_mark_eV": -9.5, "upper_mark_eV": -3.3}, "O 2p": {"electrons_per_atom": 4.7, "centre_eV": -3.15, "lower_mark_eV": -7.3, "upper_mark_eV": -0.9}, "S 3p": {"electrons_per_atom": 2.7, "centre_eV": -4.59, "lower_mark_eV": -6.5, "upper_mark_eV": -0.5}, "I 5p": {"electrons_per_atom": 2.5, "centre_eV": -5.08, "lower_mark_eV": -7.7, "upper_mark_eV": -2.4}}, "shares_within_0.3_eV_of_the_valence_band_top_percent": {"O 2p": 55, "S 3p": 20, "C 2p": 10, "H 1s": 2, "I 5p": 2, "the rest": 11}, "shares_within_0.3_eV_of_the_conduction_band_bottom_percent": {"C 2p": 73, "O 2p": 19, "I 5p": 2, "H 1s": 1, "the rest": 5}, "shares_of_the_highest_filled_state_percent": {"O 2p": 55, "S 3p": 20, "C 2p": 10, "H 1s": 2, "I 5p": 1, "the rest": 11}, "shares_of_the_lowest_empty_state_percent": {"C 2p": 73, "O 2p": 18, "I 5p": 3, "H 1s": 1, "the rest": 5}}, "structure": {"cell": {"a": 7.89, "b": 8.819, "c": 9.995, "alpha": 81.13, "beta": 75.79, "gamma": 67.46}, "sites": [["C", "2i", -0.0002, 0.1841, 0.3956], ["C", "2i", 0.0436, 0.9471, 0.7825], ["C", "2i", 0.0666, 0.108, 0.2707], ["C", "2i", 0.1255, 0.2376, 0.4479], ["C", "2i", 0.1812, 0.7981, 0.5312], ["C", "2i", 0.1716, 0.6735, 0.0847], ["C", "2i", 0.1676, 0.3669, 0.6192], ["C", "2i", 0.2234, 0.93, 0.7077], ["C", "2i", 0.2916, 0.8564, 0.5823], ["C", "2i", 0.3044, 0.5037, 0.8538], ["H", "2i", 0.0101, -0.0027, 0.1191], ["H", "2i", 0.0347, 0.7174, 0.0561], ["H", "2i", 0.0748, 0.4471, 0.7001], ["H", "2i", 0.157, 0.6722, 0.1962], ["H", "2i", 0.1608, 0.5642, 0.8386], ["H", "2i", 0.2339, 0.7441, 0.4321], ["H", "2i", 0.2535, 0.7492, 0.0326], ["H", "2i", 0.2401, 0.4324, 0.5392], ["H", "2i", 0.2695, 0.2589, 0.6619], ["H", "2i", 0.3081, 0.9767, 0.7482], ["H", "2i", 0.3738, 0.3833, 0.8106], ["H", "2i", 0.3871, 0.5815, 0.8126], ["H", "2i", 0.4298, 0.8458, 0.5233], ["O", "2i", 0.0461, 0.318, 0.5623], ["O", "2i", 0.1594, 0.377, 0.092], ["O", "2i", 0.2893, 0.2108, 0.3904], ["O", "2i", 0.3128, 0.999, 0.0081], ["O", "2i", 0.4496, 0.8641, 0.2516], ["S", "2i", 0.2956, 0.4665, 0.0359], ["I", "2i", 0.3504, 0.06, 0.1611]], "relaxed_in": "r²SCAN+rVV10", "starting_structure": "a measured one from the Crystallography Open Database"}, "ground_state": {"method": "r²SCAN+rVV10", "program": "our DFT code", "energy_above_hull_meV_per_atom": 353, "magnetic_order": "none"}, "notes_on_the_results": {"notes": ["The remaining notes are on the crystal's structure and ground state.", "Its volume ends 5% smaller than in the measured structure from which it began. The calculation leaves out thermal and zero-point expansion."]}, "run_times": {"this_property": ["Our DFT code, r²SCAN+rVV10 single point with density of states (60 atoms, 36 k-points, 336-point k-mesh for the density of states): 9.5 min on 16 vCPUs (Intel Xeon)."]}}